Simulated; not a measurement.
{"material": "amorphous Mg₀.₆Al₀.₄O₁.₂ on GaN", "family": "amorphous insulators on GaN and silicon carbide", "design": {"channel": "GaN", "host": "Mg", "guest": "Al", "share": 0.4, "nitrogen": 0}, "what": "one periodic stack of amorphous Mg₀.₆Al₀.₄O₁.₂ and GaN(0001), with two interfaces", "formula": "Al24Ga120Mg36H18N120O81", "method": "Quenched from the melt with the learned potential PET-MAD, and partly relaxed in r²SCAN with the channel's inner planes held. The barriers use this stack's line-up, HSE06 edges for the channel, and dielectric-dependent PBE0 edges for the vibrating glass. The channel is two mirrored halves, whose backs are capped with hydrogen and face each other across a gap.", "check_against_measurements": {"summary": "Barriers for holes were compared with 18 photoemission values from three groups, mostly of simple oxides on GaN. A change of insulator within one group's values was 0.63 eV off, against 1.03 eV for predicting no change, but among the metal oxides alone it was hardly better than predicting no change. Barriers for electrons failed the same check (1.6 eV off, no better than no change), and oxynitrides, the interface's own dipole and the other properties are unchecked.", "properties": {"barrier for holes": {"bar": "missed, with an error in a change of 0.63 eV, where 0.5 was allowed and predicting no change gives 1.03", "least_change_taken_as_resolved": "0.65 eV"}}, "failed": {"barrier for electrons": "an error in a change of 1.63 eV, against a bar of 0.50 and 1.60 for predicting no change"}}, "known_limit": "Against 12 measured cases on GaN and SiC, ten of this method's conduction edges were within about 0.8 eV, as often high as low. MgO's was about 3 eV too low, and that of an oxide of Al and Ti 1.5 eV too high. So a change in the barrier for electrons between insulators was no better than predicting none.", "caveats": ["By our own rule, a cell is partly crystallised if its cations' strongest Bragg peak is over half a perfect crystal's. Glassy ones have 0.15 to 0.4 of it, and some lie between.", "The hybrid's gaps of these glasses can miss those of real films by about 2 eV either way. Silica's is 9.9 eV against a measured 8.9 (Afanas'ev and Stesmans, 2000), and MgO's barriers on GaN are 2.3 eV for holes and 0.1 for electrons, against a measured 1.2 and 2.8 (Supardan and colleagues, 2019)."], "why_null": "On GaN, this method put the conduction edge about 3 eV too low for MgO, and 1.5 eV too high for an oxide of Al and Ti, so it gives no barrier for electrons for insulators like those.", "against_photoemission": "This very pair wasn't compared. In the check's MgO on GaN, the insulator's conduction edge over the channel's valence edge is 2.91 eV below one group's measured value, and the barrier for holes is 1.12 eV above one group's measured value. This design may miss by another amount.", "quench_ps": 13.8, "partly_crystallised": false, "strongest_bragg_peak_of_the_cations": 0.187, "barriers_ev": {"electrons": null, "holes": 1.895}, "r2scan_gap_at_one_k_point_ev": 2.387, "largest_force_left_ev_angstrom": 0.091, "structure_from_learned_potential": {"lattice_angstrom": [[9.567, 5.524, 0.0], [-9.567, 5.524, 0.0], [0.0, 0.0, 46.007]], "sites_fractional": [["Ga", 0.9959, 0.4976, 0.6118], ["Ga", 0.1765, 0.8375, 0.612], ["Ga", 0.0013, 0.9999, 0.6077], ["Ga", 0.1696, 0.3372, 0.6102], ["Ga", 0.3343, 0.666, 0.6096], ["Ga", 0.335, 0.1714, 0.6079], ["Ga", 0.4981, 0.5005, 0.6081], ["Ga", 0.6698, 0.8301, 0.6085], ["Ga", 0.5109, 0.005, 0.6093], ["Ga", 0.6684, 0.3405, 0.6097], ["Ga", 0.8373, 0.6689, 0.6117], ["Ga", 0.8386, 0.1637, 0.6081], ["N", 0.1648, 0.666, 0.5975], ["N", 0.3406, 0.0042, 0.5965], ["N", 0.1667, 0.169, 0.5956], ["N", 0.3307, 0.5003, 0.5945], ["N", 0.5028, 0.8341, 0.5961], ["N", 0.5012, 0.334, 0.5949], ["N", 0.671, 0.6644, 0.5954], ["N", 0.8351, 0.996, 0.594], ["N", 0.6742, 0.1743, 0.5961], ["N", 0.8368, 0.504, 0.5963], ["N", 0.0071, 0.8348, 0.597], ["N", 0.0024, 0.3355, 0.5965], ["Ga", 0.1659, 0.6664, 0.5543], ["Ga", 0.3339, 0.9999, 0.5536], ["Ga", 0.1666, 0.1675, 0.553], ["Ga", 0.3326, 0.4999, 0.5529], ["Ga", 0.5002, 0.8332, 0.5534], ["Ga", 0.5006, 0.3336, 0.5529], ["Ga", 0.6679, 0.6662, 0.5533], ["Ga", 0.8333, 0.9992, 0.5523], ["Ga", 0.6676, 0.1681, 0.5534], ["Ga", 0.8343, 0.5009, 0.5538], ["Ga", 0.0009, 0.8326, 0.554], ["Ga", 0.0008, 0.3344, 0.5537], ["N", 0.0, 0.5, 0.5395], ["N", 0.1667, 0.8333, 0.5395], ["N", 0.0, 0.0, 0.5395], ["N", 0.1667, 0.3333, 0.5395], ["N", 0.3333, 0.6667, 0.5395], ["N", 0.3333, 0.1667, 0.5395], ["N", 0.5, 0.5, 0.5395], ["N", 0.6667, 0.8333, 0.5395], ["N", 0.5, 0.0, 0.5395], ["N", 0.6667, 0.3333, 0.5395], ["N", 0.8333, 0.6667, 0.5395], ["N", 0.8333, 0.1667, 0.5395], ["Ga", 0.0, 0.5, 0.497], ["Ga", 0.1667, 0.8333, 0.497], ["Ga", 0.0, 0.0, 0.497], ["Ga", 0.1667, 0.3333, 0.497], ["Ga", 0.3333, 0.6667, 0.497], ["Ga", 0.3333, 0.1667, 0.497], ["Ga", 0.5, 0.5, 0.497], ["Ga", 0.6667, 0.8333, 0.497], ["Ga", 0.5, 0.0, 0.497], ["Ga", 0.6667, 0.3333, 0.497], ["Ga", 0.8333, 0.6667, 0.497], ["Ga", 0.8333, 0.1667, 0.497], ["N", 0.1667, 0.6667, 0.483], ["N", 0.3333, 1.0, 0.483], ["N", 0.1667, 0.1667, 0.483], ["N", 0.3333, 0.5, 0.483], ["N", 0.5, 0.8333, 0.483], ["N", 0.5, 0.3333, 0.483], ["N", 0.6667, 0.6667, 0.483], ["N", 0.8333, 1.0, 0.483], ["N", 0.6667, 0.1667, 0.483], ["N", 0.8333, 0.5, 0.483], ["N", 0.0, 0.8333, 0.483], ["N", 1.0, 0.3333, 0.483], ["Ga", 0.1667, 0.6667, 0.4405], ["Ga", 0.3333, 1.0, 0.4405], ["Ga", 0.1667, 0.1667, 0.4405], ["Ga", 0.3333, 0.5, 0.4405], ["Ga", 0.5, 0.8333, 0.4405], ["Ga", 0.5, 0.3333, 0.4405], ["Ga", 0.6667, 0.6667, 0.4405], ["Ga", 0.8333, 1.0, 0.4405], ["Ga", 0.6667, 0.1667, 0.4405], ["Ga", 0.8333, 0.5, 0.4405], ["Ga", 0.0, 0.8333, 0.4405], ["Ga", 1.0, 0.3333, 0.4405], ["N", 0.0, 0.5, 0.4266], ["N", 0.1667, 0.8333, 0.4266], ["N", 0.0, 0.0, 0.4266], ["N", 0.1667, 0.3333, 0.4266], ["N", 0.3333, 0.6667, 0.4266], ["N", 0.3333, 0.1667, 0.4266], ["N", 0.5, 0.5, 0.4266], ["N", 0.6667, 0.8333, 0.4266], ["N", 0.5, 0.0, 0.4266], ["N", 0.6667, 0.3333, 0.4266], ["N", 0.8333, 0.6667, 0.4266], ["N", 0.8333, 0.1667, 0.4266], ["Ga", 0.0, 0.5, 0.3841], ["Ga", 0.1667, 0.8333, 0.3841], ["Ga", 0.0, 0.0, 0.3841], ["Ga", 0.1667, 0.3333, 0.3841], ["Ga", 0.3333, 0.6667, 0.3841], ["Ga", 0.3333, 0.1667, 0.3841], ["Ga", 0.5, 0.5, 0.3841], ["Ga", 0.6667, 0.8333, 0.3841], ["Ga", 0.5, 0.0, 0.3841], ["Ga", 0.6667, 0.3333, 0.3841], ["Ga", 0.8333, 0.6667, 0.3841], ["Ga", 0.8333, 0.1667, 0.3841], ["N", 0.1667, 0.6667, 0.3701], ["N", 0.3333, 1.0, 0.3701], ["N", 0.1667, 0.1667, 0.3701], ["N", 0.3333, 0.5, 0.3701], ["N", 0.5, 0.8333, 0.3701], ["N", 0.5, 0.3333, 0.3701], ["N", 0.6667, 0.6667, 0.3701], ["N", 0.8333, 1.0, 0.3701], ["N", 0.6667, 0.1667, 0.3701], ["N", 0.8333, 0.5, 0.3701], ["N", 0.0, 0.8333, 0.3701], ["N", 1.0, 0.3333, 0.3701], ["H", 0.3333, 1.0, 0.348], ["H", 0.1667, 0.1667, 0.348], ["H", 0.3333, 0.5, 0.348], ["H", 0.5, 0.8333, 0.348], ["H", 0.6667, 0.6667, 0.348], ["H", 0.6667, 0.1667, 0.348], ["H", 0.8333, 0.5, 0.348], ["H", 0.0, 0.8333, 0.348], ["H", 1.0, 0.3333, 0.348], ["Ga", 0.008, 0.5, 0.9999], ["Ga", 0.1694, 0.8304, 0.9986], ["Ga", 0.0016, 0.9973, 0.0028], ["Ga", 0.1654, 0.3275, 0.0004], ["Ga", 0.3392, 0.6668, 0.0018], ["Ga", 0.3394, 0.1713, 0.9982], ["Ga", 0.5051, 0.503, 0.9995], ["Ga", 0.6717, 0.8334, 0.0024], ["Ga", 0.5039, 1.0, 0.0017], ["Ga", 0.6722, 0.3333, 0.0014], ["Ga", 0.8429, 0.6659, 0.9962], ["Ga", 0.836, 0.1673, 0.0012], ["N", 0.1734, 0.6691, 0.0144], ["N", 0.3341, 0.0013, 0.0125], ["N", 0.1705, 0.1646, 0.0143], ["N", 0.3343, 0.4961, 0.0136], ["N", 0.5042, 0.8334, 0.0152], ["N", 0.5043, 0.3358, 0.0132], ["N", 0.6755, 0.6653, 0.0133], ["N", 0.837, 0.0009, 0.015], ["N", 0.6692, 0.1663, 0.0154], ["N", 0.8404, 0.5015, 0.0132], ["N", 0.0035, 0.8304, 0.0132], ["N", 0.0026, 0.3321, 0.0144], ["Ga", 0.1674, 0.6674, 0.0565], ["Ga", 0.3327, 0.0002, 0.0558], ["Ga", 0.1679, 0.1668, 0.0566], ["Ga", 0.3335, 0.4992, 0.0564], ["Ga", 0.5004, 0.8335, 0.0572], ["Ga", 0.5002, 0.3334, 0.0561], ["Ga", 0.6685, 0.6658, 0.056], ["Ga", 0.8337, 0.0005, 0.0572], ["Ga", 0.6671, 0.1667, 0.0571], ["Ga", 0.8347, 0.5011, 0.0559], ["Ga", 0.0001, 0.8317, 0.0561], ["Ga", 0.0004, 0.3335, 0.0567], ["N", 0.0, 0.5, 0.0704], ["N", 0.1667, 0.8333, 0.0704], ["N", 0.0, 0.0, 0.0704], ["N", 0.1667, 0.3333, 0.0704], ["N", 0.3333, 0.6667, 0.0704], ["N", 0.3333, 0.1667, 0.0704], ["N", 0.5, 0.5, 0.0704], ["N", 0.6667, 0.8333, 0.0704], ["N", 0.5, 0.0, 0.0704], ["N", 0.6667, 0.3333, 0.0704], ["N", 0.8333, 0.6667, 0.0704], ["N", 0.8333, 0.1667, 0.0704], ["Ga", 0.0, 0.5, 0.1129], ["Ga", 0.1667, 0.8333, 0.1129], ["Ga", 0.0, 0.0, 0.1129], ["Ga", 0.1667, 0.3333, 0.1129], ["Ga", 0.3333, 0.6667, 0.1129], ["Ga", 0.3333, 0.1667, 0.1129], ["Ga", 0.5, 0.5, 0.1129], ["Ga", 0.6667, 0.8333, 0.1129], ["Ga", 0.5, 0.0, 0.1129], ["Ga", 0.6667, 0.3333, 0.1129], ["Ga", 0.8333, 0.6667, 0.1129], ["Ga", 0.8333, 0.1667, 0.1129], ["N", 0.1667, 0.6667, 0.1268], ["N", 0.3333, 1.0, 0.1268], ["N", 0.1667, 0.1667, 0.1268], ["N", 0.3333, 0.5, 0.1268], ["N", 0.5, 0.8333, 0.1268], ["N", 0.5, 0.3333, 0.1268], ["N", 0.6667, 0.6667, 0.1268], ["N", 0.8333, 1.0, 0.1268], ["N", 0.6667, 0.1667, 0.1268], ["N", 0.8333, 0.5, 0.1268], ["N", 0.0, 0.8333, 0.1268], ["N", 1.0, 0.3333, 0.1268], ["Ga", 0.1667, 0.6667, 0.1694], ["Ga", 0.3333, 1.0, 0.1694], ["Ga", 0.1667, 0.1667, 0.1694], ["Ga", 0.3333, 0.5, 0.1694], ["Ga", 0.5, 0.8333, 0.1694], ["Ga", 0.5, 0.3333, 0.1694], ["Ga", 0.6667, 0.6667, 0.1694], ["Ga", 0.8333, 1.0, 0.1694], ["Ga", 0.6667, 0.1667, 0.1694], ["Ga", 0.8333, 0.5, 0.1694], ["Ga", 0.0, 0.8333, 0.1694], ["Ga", 1.0, 0.3333, 0.1694], ["N", 0.0, 0.5, 0.1833], ["N", 0.1667, 0.8333, 0.1833], ["N", 0.0, 0.0, 0.1833], ["N", 0.1667, 0.3333, 0.1833], ["N", 0.3333, 0.6667, 0.1833], ["N", 0.3333, 0.1667, 0.1833], ["N", 0.5, 0.5, 0.1833], ["N", 0.6667, 0.8333, 0.1833], ["N", 0.5, 0.0, 0.1833], ["N", 0.6667, 0.3333, 0.1833], ["N", 0.8333, 0.6667, 0.1833], ["N", 0.8333, 0.1667, 0.1833], ["Ga", 0.0, 0.5, 0.2258], ["Ga", 0.1667, 0.8333, 0.2258], ["Ga", 0.0, 0.0, 0.2258], ["Ga", 0.1667, 0.3333, 0.2258], ["Ga", 0.3333, 0.6667, 0.2258], ["Ga", 0.3333, 0.1667, 0.2258], ["Ga", 0.5, 0.5, 0.2258], ["Ga", 0.6667, 0.8333, 0.2258], ["Ga", 0.5, 0.0, 0.2258], ["Ga", 0.6667, 0.3333, 0.2258], ["Ga", 0.8333, 0.6667, 0.2258], ["Ga", 0.8333, 0.1667, 0.2258], ["N", 0.1667, 0.6667, 0.2397], ["N", 0.3333, 1.0, 0.2397], ["N", 0.1667, 0.1667, 0.2397], ["N", 0.3333, 0.5, 0.2397], ["N", 0.5, 0.8333, 0.2397], ["N", 0.5, 0.3333, 0.2397], ["N", 0.6667, 0.6667, 0.2397], ["N", 0.8333, 1.0, 0.2397], ["N", 0.6667, 0.1667, 0.2397], ["N", 0.8333, 0.5, 0.2397], ["N", 0.0, 0.8333, 0.2397], ["N", 1.0, 0.3333, 0.2397], ["H", 0.3333, 1.0, 0.2619], ["H", 0.1667, 0.1667, 0.2619], ["H", 0.3333, 0.5, 0.2619], ["H", 0.5, 0.8333, 0.2619], ["H", 0.6667, 0.6667, 0.2619], ["H", 0.6667, 0.1667, 0.2619], ["H", 0.8333, 0.5, 0.2619], ["H", 0.0, 0.8333, 0.2619], ["H", 1.0, 0.3333, 0.2619], ["Mg", 0.1588, 0.4944, 0.6677], ["O", 0.4622, 0.7407, 0.7006], ["Mg", 0.7393, 0.4783, 0.9361], ["O", 0.0528, 0.7499, 0.904], ["O", 0.2225, 0.4506, 0.8517], ["Mg", 0.3451, 0.6092, 0.8879], ["O", 0.7058, 0.9618, 0.7577], ["O", 0.3693, 0.6766, 0.9613], ["Al", 0.7779, 0.6567, 0.6849], ["O", 0.1316, 0.0629, 0.9135], ["Mg", 0.6971, 0.1902, 0.7946], ["Mg", 0.9904, 0.0404, 0.8811], ["O", 0.0212, 0.6534, 0.8494], ["Mg", 0.4224, 0.3765, 0.9322], ["Mg", 0.6253, 0.8772, 0.7212], ["Mg", 0.3755, 0.0536, 0.6655], ["Mg", 0.3205, 0.3384, 0.8305], ["O", 0.3744, 0.9469, 0.9065], ["O", 0.8623, 0.8408, 0.6931], ["O", 0.2386, 0.9232, 0.8595], ["O", 0.6632, 0.3366, 0.8068], ["O", 0.2788, 0.4226, 0.9093], ["Mg", 0.1585, 0.5826, 0.8396], ["Mg", 0.6665, 0.7854, 0.7748], ["O", 0.0252, 0.9978, 0.7661], ["Al", 0.1893, 0.0569, 0.7843], ["O", 0.8137, 0.9563, 0.9037], ["Mg", 0.5057, 0.5026, 0.734], ["O", 0.3251, 0.2, 0.9583], ["O", 0.5781, 0.4033, 0.9099], ["Al", 0.0982, 0.5602, 0.7815], ["O", 0.9602, 0.8782, 0.8559], ["Al", 0.6953, 0.0994, 0.6693], ["O", 0.6753, 0.8293, 0.9623], ["O", 0.8245, 0.7393, 0.7565], ["Mg", 0.353, 0.8423, 0.9429], ["Mg", 0.0301, 0.8636, 0.936], ["O", 0.3214, 0.183, 0.6489], ["O", 0.9863, 0.2432, 0.8766], ["O", 0.6709, 0.3809, 0.6493], ["Al", 0.1539, 0.1522, 0.9472], ["O", 0.3536, 0.8093, 0.7507], ["O", 0.8781, 0.6619, 0.9557], ["O", 0.415, 0.9854, 0.7007], ["O", 0.2119, 0.867, 0.6523], ["O", 0.1643, 0.8111, 0.9577], ["O", 0.1538, 0.1184, 0.6988], ["O", 0.508, 0.0371, 0.8107], ["Mg", 0.0392, 0.6304, 0.7176], ["O", 0.9831, 0.5776, 0.7585], ["Mg", 0.5126, 0.382, 0.6704], ["Al", 0.0818, 0.8375, 0.8412], ["Mg", 0.9719, 0.894, 0.7294], ["O", 0.6833, 0.8151, 0.6482], ["O", 0.8706, 0.6844, 0.6516], ["Al", 0.1714, 0.325, 0.8793], ["O", 0.5126, 0.0069, 0.9616], ["O", 0.2489, 0.6784, 0.8035], ["Al", 0.79, 0.735, 0.8486], ["O", 0.3783, 0.4832, 0.7978], ["Mg", 0.8256, 0.9943, 0.9446], ["Mg", 0.5204, 0.9514, 0.7724], ["Mg", 0.7949, 0.5492, 0.7495], ["O", 0.3283, 0.6553, 0.6494], ["O", 0.2933, 0.0839, 0.7512], ["Mg", 0.5102, 0.6597, 0.6675], ["Mg", 0.493, 0.243, 0.7709], ["Al", 0.651, 0.8612, 0.8867], ["O", 0.1506, 0.3038, 0.9599], ["Mg", 0.8988, 0.0679, 0.7812], ["O", 0.7306, 0.2492, 0.6892], ["O", 0.5131, 0.5323, 0.959], ["O", 0.0951, 0.8837, 0.8037], ["Al", 0.2335, 0.7992, 0.8881], ["Al", 0.9152, 0.8178, 0.7897], ["Mg", 0.0025, 0.2815, 0.8268], ["Al", 0.9123, 0.592, 0.8821], ["O", 0.6775, 0.3164, 0.9617], ["O", 0.0016, 0.4505, 0.8113], ["Al", 0.3377, 0.6658, 0.7301], ["O", 0.8211, 0.136, 0.8125], ["O", 0.8288, 0.1144, 0.6463], ["Mg", 0.3467, 0.8028, 0.6769], ["Al", 0.6643, 0.1592, 0.9491], ["O", 0.2136, 0.6571, 0.9157], ["Al", 0.8139, 0.4164, 0.6724], ["O", 0.105, 0.2471, 0.7934], ["O", 0.4711, 0.4947, 0.6463], ["O", 0.0009, 0.0017, 0.9617], ["O", 0.7388, 0.0015, 0.6927], ["O", 0.495, 0.1841, 0.8713], ["Mg", 0.2794, 0.9161, 0.7316], ["Al", 0.6207, 0.4044, 0.8734], ["Mg", 0.4886, 0.1913, 0.8291], ["O", 0.8393, 0.543, 0.7018], ["Mg", 0.2861, 0.0935, 0.8831], ["O", 0.7887, 0.403, 0.8647], ["Mg", 0.8501, 0.3023, 0.8921], ["O", 0.9075, 0.4913, 0.9136], ["O", 0.2149, 0.5203, 0.7608], ["Al", 0.2394, 0.3768, 0.7726], ["O", 0.6779, 0.1606, 0.9113], ["O", 0.5185, 0.4082, 0.8436], ["O", 0.5998, 0.4486, 0.7619], ["O", 0.1565, 0.3215, 0.6516], ["O", 0.5311, 0.0244, 0.6497], ["O", 0.8158, 0.8864, 0.8044], ["Mg", 0.2008, 0.4906, 0.9424], ["Al", 0.5342, 0.0632, 0.8882], ["Mg", 0.6938, 0.94, 0.8274], ["O", 0.5878, 0.9629, 0.8669], ["O", 0.457, 0.2622, 0.7054], ["O", 0.8106, 0.148, 0.9614], ["O", 0.3075, 0.3428, 0.7413], ["O", 0.0537, 0.5137, 0.9616], ["O", 0.0082, 0.011, 0.6499], ["O", 0.7638, 0.609, 0.8755], ["Al", 0.0518, 0.633, 0.9357], ["O", 0.3371, 0.1897, 0.8035], ["Al", 0.1619, 0.172, 0.6628], ["O", 0.6036, 0.5712, 0.6959], ["Mg", 0.6044, 0.4839, 0.805], ["Mg", 0.0446, 0.8553, 0.6717], ["Al", 0.2939, 0.1975, 0.7228], ["Mg", 0.8466, 0.4822, 0.8248], ["Mg", 0.4113, 0.8596, 0.8319], ["O", 0.1933, 0.6079, 0.7041], ["Mg", 0.5678, 0.1688, 0.716], ["O", 0.5245, 0.7996, 0.8031], ["Al", 0.8276, 0.9529, 0.6669], ["O", 0.5216, 0.7302, 0.9097], ["O", 0.805, 0.6501, 0.8147], ["O", 0.5925, 0.1502, 0.7566], ["O", 0.6687, 0.7867, 0.8547], ["Al", 0.5281, 0.6919, 0.9466], ["O", 0.3066, 0.7284, 0.8632], ["O", 0.0934, 0.8257, 0.7132], ["O", 0.9743, 0.4686, 0.6532], ["O", 0.4829, 0.6588, 0.7525], ["Al", 0.3835, 0.6462, 0.7878], ["O", 0.2058, 0.2004, 0.8633]]}, "structure_after_r2scan": {"lattice_angstrom": [[9.567, 5.524, 0.0], [-9.567, 5.524, 0.0], [0.0, 0.0, 46.007]], "sites_fractional": [["Ga", 0.9927, 0.4975, 0.6114], ["Ga", 0.1751, 0.8382, 0.6123], ["Ga", 0.9977, 0.9996, 0.6078], ["Ga", 0.1677, 0.3376, 0.6101], ["Ga", 0.3311, 0.6656, 0.6097], ["Ga", 0.3314, 0.1701, 0.6082], ["Ga", 0.4958, 0.5005, 0.6082], ["Ga", 0.6663, 0.8296, 0.6087], ["Ga", 0.5084, 0.0077, 0.6093], ["Ga", 0.6656, 0.3402, 0.6097], ["Ga", 0.8346, 0.6686, 0.6114], ["Ga", 0.8362, 0.164, 0.6083], ["N", 0.1621, 0.6663, 0.5974], ["N", 0.3377, 0.0041, 0.5963], ["N", 0.1639, 0.1689, 0.5955], ["N", 0.329, 0.5009, 0.5944], ["N", 0.5, 0.8352, 0.5964], ["N", 0.4981, 0.3333, 0.5951], ["N", 0.6685, 0.6646, 0.5953], ["N", 0.8319, 0.9959, 0.5942], ["N", 0.6732, 0.1754, 0.5958], ["N", 0.8338, 0.5037, 0.596], ["N", 0.0055, 0.8353, 0.5971], ["N", 0.0003, 0.3355, 0.5963], ["Ga", 0.1655, 0.6665, 0.5544], ["Ga", 0.3336, 1.0, 0.5537], ["Ga", 0.1663, 0.1675, 0.5531], ["Ga", 0.3324, 0.5, 0.5529], ["Ga", 0.4999, 0.8334, 0.5537], ["Ga", 0.5002, 0.3335, 0.5531], ["Ga", 0.6676, 0.6663, 0.5534], ["Ga", 0.8329, 0.9992, 0.5526], ["Ga", 0.6677, 0.1684, 0.5535], ["Ga", 0.8338, 0.5009, 0.5538], ["Ga", 0.0009, 0.8328, 0.5542], ["Ga", 0.0005, 0.3343, 0.5538], ["N", 0.0, 0.5, 0.5395], ["N", 0.1667, 0.8333, 0.5395], ["N", 0.0, 0.0, 0.5395], ["N", 0.1667, 0.3333, 0.5395], ["N", 0.3333, 0.6667, 0.5395], ["N", 0.3333, 0.1667, 0.5395], ["N", 0.5, 0.5, 0.5395], ["N", 0.6667, 0.8333, 0.5395], ["N", 0.5, 0.0, 0.5395], ["N", 0.6667, 0.3333, 0.5395], ["N", 0.8333, 0.6667, 0.5395], ["N", 0.8333, 0.1667, 0.5395], ["Ga", 0.0, 0.5, 0.497], ["Ga", 0.1667, 0.8333, 0.497], ["Ga", 0.0, 0.0, 0.497], ["Ga", 0.1667, 0.3333, 0.497], ["Ga", 0.3333, 0.6667, 0.497], ["Ga", 0.3333, 0.1667, 0.497], ["Ga", 0.5, 0.5, 0.497], ["Ga", 0.6667, 0.8333, 0.497], ["Ga", 0.5, 0.0, 0.497], ["Ga", 0.6667, 0.3333, 0.497], ["Ga", 0.8333, 0.6667, 0.497], ["Ga", 0.8333, 0.1667, 0.497], ["N", 0.1667, 0.6667, 0.483], ["N", 0.3333, 1.0, 0.483], ["N", 0.1667, 0.1667, 0.483], ["N", 0.3333, 0.5, 0.483], ["N", 0.5, 0.8333, 0.483], ["N", 0.5, 0.3333, 0.483], ["N", 0.6667, 0.6667, 0.483], ["N", 0.8333, 1.0, 0.483], ["N", 0.6667, 0.1667, 0.483], ["N", 0.8333, 0.5, 0.483], ["N", 0.0, 0.8333, 0.483], ["N", 1.0, 0.3333, 0.483], ["Ga", 0.1667, 0.6667, 0.4405], ["Ga", 0.3333, 1.0, 0.4405], ["Ga", 0.1667, 0.1667, 0.4405], ["Ga", 0.3333, 0.5, 0.4405], ["Ga", 0.5, 0.8333, 0.4405], ["Ga", 0.5, 0.3333, 0.4405], ["Ga", 0.6667, 0.6667, 0.4405], ["Ga", 0.8333, 1.0, 0.4405], ["Ga", 0.6667, 0.1667, 0.4405], ["Ga", 0.8333, 0.5, 0.4405], ["Ga", 0.0, 0.8333, 0.4405], ["Ga", 1.0, 0.3333, 0.4405], ["N", 0.0, 0.5, 0.4266], ["N", 0.1667, 0.8333, 0.4266], ["N", 0.0, 0.0, 0.4266], ["N", 0.1667, 0.3333, 0.4266], ["N", 0.3333, 0.6667, 0.4266], ["N", 0.3333, 0.1667, 0.4266], ["N", 0.5, 0.5, 0.4266], ["N", 0.6667, 0.8333, 0.4266], ["N", 0.5, 0.0, 0.4266], ["N", 0.6667, 0.3333, 0.4266], ["N", 0.8333, 0.6667, 0.4266], ["N", 0.8333, 0.1667, 0.4266], ["Ga", 0.0, 0.5, 0.3841], ["Ga", 0.1667, 0.8333, 0.3841], ["Ga", 0.0, 0.0, 0.3841], ["Ga", 0.1667, 0.3333, 0.3841], ["Ga", 0.3333, 0.6667, 0.3841], ["Ga", 0.3333, 0.1667, 0.3841], ["Ga", 0.5, 0.5, 0.3841], ["Ga", 0.6667, 0.8333, 0.3841], ["Ga", 0.5, 0.0, 0.3841], ["Ga", 0.6667, 0.3333, 0.3841], ["Ga", 0.8333, 0.6667, 0.3841], ["Ga", 0.8333, 0.1667, 0.3841], ["N", 0.1667, 0.6667, 0.3701], ["N", 0.3333, 1.0, 0.3701], ["N", 0.1667, 0.1667, 0.3701], ["N", 0.3333, 0.5, 0.3701], ["N", 0.5, 0.8333, 0.3701], ["N", 0.5, 0.3333, 0.3701], ["N", 0.6667, 0.6667, 0.3701], ["N", 0.8333, 1.0, 0.3701], ["N", 0.6667, 0.1667, 0.3701], ["N", 0.8333, 0.5, 0.3701], ["N", 0.0, 0.8333, 0.3701], ["N", 1.0, 0.3333, 0.3701], ["H", 0.3333, 1.0, 0.348], ["H", 0.1667, 0.1667, 0.348], ["H", 0.3333, 0.5, 0.348], ["H", 0.5, 0.8333, 0.348], ["H", 0.6667, 0.6667, 0.348], ["H", 0.6667, 0.1667, 0.348], ["H", 0.8333, 0.5, 0.348], ["H", 0.0, 0.8333, 0.348], ["H", 1.0, 0.3333, 0.348], ["Ga", 0.0031, 0.499, 0.0002], ["Ga", 0.1641, 0.8296, 0.9987], ["Ga", 0.9967, 0.9964, 0.0029], ["Ga", 0.1619, 0.3269, 0.0001], ["Ga", 0.3344, 0.6657, 0.0017], ["Ga", 0.3347, 0.1703, 0.998], ["Ga", 0.5008, 0.5023, 0.9993], ["Ga", 0.6674, 0.8323, 0.0024], ["Ga", 0.4988, 0.9979, 0.0016], ["Ga", 0.6676, 0.3321, 0.0015], ["Ga", 0.8381, 0.6643, 0.9965], ["Ga", 0.8308, 0.1661, 0.001], ["N", 0.1692, 0.6683, 0.0145], ["N", 0.3299, 0.0005, 0.0127], ["N", 0.1663, 0.1638, 0.0143], ["N", 0.3307, 0.4954, 0.0137], ["N", 0.5001, 0.8321, 0.0153], ["N", 0.4999, 0.3351, 0.0131], ["N", 0.6714, 0.6645, 0.0133], ["N", 0.8325, 0.0002, 0.0151], ["N", 0.6646, 0.1649, 0.0154], ["N", 0.8359, 0.5002, 0.0135], ["N", 0.9987, 0.8295, 0.0135], ["N", 0.9986, 0.3307, 0.0143], ["Ga", 0.1671, 0.6673, 0.0565], ["Ga", 0.3321, 0.0002, 0.0557], ["Ga", 0.1674, 0.1668, 0.0565], ["Ga", 0.333, 0.4991, 0.0563], ["Ga", 0.4999, 0.8334, 0.0571], ["Ga", 0.4995, 0.3335, 0.0559], ["Ga", 0.6681, 0.6657, 0.0559], ["Ga", 0.8331, 0.0005, 0.0571], ["Ga", 0.6665, 0.1665, 0.0571], ["Ga", 0.834, 0.5009, 0.0559], ["Ga", 0.9995, 0.8316, 0.0561], ["Ga", 0.9999, 0.3332, 0.0565], ["N", 0.0, 0.5, 0.0704], ["N", 0.1667, 0.8333, 0.0704], ["N", 0.0, 0.0, 0.0704], ["N", 0.1667, 0.3333, 0.0704], ["N", 0.3333, 0.6667, 0.0704], ["N", 0.3333, 0.1667, 0.0704], ["N", 0.5, 0.5, 0.0704], ["N", 0.6667, 0.8333, 0.0704], ["N", 0.5, 0.0, 0.0704], ["N", 0.6667, 0.3333, 0.0704], ["N", 0.8333, 0.6667, 0.0704], ["N", 0.8333, 0.1667, 0.0704], ["Ga", 0.0, 0.5, 0.1129], ["Ga", 0.1667, 0.8333, 0.1129], ["Ga", 0.0, 0.0, 0.1129], ["Ga", 0.1667, 0.3333, 0.1129], ["Ga", 0.3333, 0.6667, 0.1129], ["Ga", 0.3333, 0.1667, 0.1129], ["Ga", 0.5, 0.5, 0.1129], ["Ga", 0.6667, 0.8333, 0.1129], ["Ga", 0.5, 0.0, 0.1129], ["Ga", 0.6667, 0.3333, 0.1129], ["Ga", 0.8333, 0.6667, 0.1129], ["Ga", 0.8333, 0.1667, 0.1129], ["N", 0.1667, 0.6667, 0.1268], ["N", 0.3333, 1.0, 0.1268], ["N", 0.1667, 0.1667, 0.1268], ["N", 0.3333, 0.5, 0.1268], ["N", 0.5, 0.8333, 0.1268], ["N", 0.5, 0.3333, 0.1268], ["N", 0.6667, 0.6667, 0.1268], ["N", 0.8333, 1.0, 0.1268], ["N", 0.6667, 0.1667, 0.1268], ["N", 0.8333, 0.5, 0.1268], ["N", 0.0, 0.8333, 0.1268], ["N", 1.0, 0.3333, 0.1268], ["Ga", 0.1667, 0.6667, 0.1694], ["Ga", 0.3333, 1.0, 0.1694], ["Ga", 0.1667, 0.1667, 0.1694], ["Ga", 0.3333, 0.5, 0.1694], ["Ga", 0.5, 0.8333, 0.1694], ["Ga", 0.5, 0.3333, 0.1694], ["Ga", 0.6667, 0.6667, 0.1694], ["Ga", 0.8333, 1.0, 0.1694], ["Ga", 0.6667, 0.1667, 0.1694], ["Ga", 0.8333, 0.5, 0.1694], ["Ga", 0.0, 0.8333, 0.1694], ["Ga", 1.0, 0.3333, 0.1694], ["N", 0.0, 0.5, 0.1833], ["N", 0.1667, 0.8333, 0.1833], ["N", 0.0, 0.0, 0.1833], ["N", 0.1667, 0.3333, 0.1833], ["N", 0.3333, 0.6667, 0.1833], ["N", 0.3333, 0.1667, 0.1833], ["N", 0.5, 0.5, 0.1833], ["N", 0.6667, 0.8333, 0.1833], ["N", 0.5, 0.0, 0.1833], ["N", 0.6667, 0.3333, 0.1833], ["N", 0.8333, 0.6667, 0.1833], ["N", 0.8333, 0.1667, 0.1833], ["Ga", 0.0, 0.5, 0.2258], ["Ga", 0.1667, 0.8333, 0.2258], ["Ga", 0.0, 0.0, 0.2258], ["Ga", 0.1667, 0.3333, 0.2258], ["Ga", 0.3333, 0.6667, 0.2258], ["Ga", 0.3333, 0.1667, 0.2258], ["Ga", 0.5, 0.5, 0.2258], ["Ga", 0.6667, 0.8333, 0.2258], ["Ga", 0.5, 0.0, 0.2258], ["Ga", 0.6667, 0.3333, 0.2258], ["Ga", 0.8333, 0.6667, 0.2258], ["Ga", 0.8333, 0.1667, 0.2258], ["N", 0.1667, 0.6667, 0.2397], ["N", 0.3333, 1.0, 0.2397], ["N", 0.1667, 0.1667, 0.2397], ["N", 0.3333, 0.5, 0.2397], ["N", 0.5, 0.8333, 0.2397], ["N", 0.5, 0.3333, 0.2397], ["N", 0.6667, 0.6667, 0.2397], ["N", 0.8333, 1.0, 0.2397], ["N", 0.6667, 0.1667, 0.2397], ["N", 0.8333, 0.5, 0.2397], ["N", 0.0, 0.8333, 0.2397], ["N", 1.0, 0.3333, 0.2397], ["H", 0.3333, 1.0, 0.2619], ["H", 0.1667, 0.1667, 0.2619], ["H", 0.3333, 0.5, 0.2619], ["H", 0.5, 0.8333, 0.2619], ["H", 0.6667, 0.6667, 0.2619], ["H", 0.6667, 0.1667, 0.2619], ["H", 0.8333, 0.5, 0.2619], ["H", 0.0, 0.8333, 0.2619], ["H", 1.0, 0.3333, 0.2619], ["Mg", 0.1478, 0.4889, 0.6678], ["O", 0.445, 0.7282, 0.7017], ["Mg", 0.7229, 0.4751, 0.9362], ["O", 0.0358, 0.7459, 0.9042], ["O", 0.1658, 0.4208, 0.8481], ["Mg", 0.33, 0.617, 0.8901], ["O", 0.6787, 0.9664, 0.7562], ["O", 0.3589, 0.6735, 0.9612], ["Al", 0.7689, 0.6576, 0.6841], ["O", 0.1202, 0.0584, 0.914], ["Mg", 0.6794, 0.1902, 0.7955], ["Mg", 0.9748, 0.0398, 0.8823], ["O", 0.0012, 0.6513, 0.8495], ["Mg", 0.4069, 0.3766, 0.9317], ["Mg", 0.5719, 0.9089, 0.7195], ["Mg", 0.3754, 0.0577, 0.6681], ["Mg", 0.2988, 0.3318, 0.8307], ["O", 0.3575, 0.9417, 0.9062], ["O", 0.8559, 0.8408, 0.6923], ["O", 0.2195, 0.9198, 0.8594], ["O", 0.6414, 0.3354, 0.8069], ["O", 0.267, 0.4282, 0.9075], ["Mg", 0.134, 0.5778, 0.8387], ["Mg", 0.6504, 0.7914, 0.7707], ["O", 0.0088, 0.995, 0.7651], ["Al", 0.1705, 0.053, 0.7836], ["O", 0.7968, 0.9431, 0.904], ["Mg", 0.498, 0.5127, 0.734], ["O", 0.3153, 0.1983, 0.9584], ["O", 0.5623, 0.3994, 0.9102], ["Al", 0.0819, 0.5607, 0.7802], ["O", 0.9417, 0.8771, 0.8556], ["Al", 0.6912, 0.1061, 0.6692], ["O", 0.6667, 0.828, 0.9625], ["O", 0.8089, 0.738, 0.7552], ["Mg", 0.3388, 0.8385, 0.9425], ["Mg", 0.0177, 0.8616, 0.9359], ["O", 0.3106, 0.1768, 0.6487], ["O", 0.9689, 0.232, 0.887], ["O", 0.6655, 0.3814, 0.6491], ["Al", 0.1437, 0.1492, 0.9472], ["O", 0.3441, 0.8105, 0.7496], ["O", 0.8691, 0.6579, 0.956], ["O", 0.4292, 0.9817, 0.7018], ["O", 0.2099, 0.8682, 0.6529], ["O", 0.1526, 0.8099, 0.9581], ["O", 0.1406, 0.1202, 0.6987], ["O", 0.4882, 0.0369, 0.8116], ["Mg", 0.0295, 0.6361, 0.7173], ["O", 0.9704, 0.5837, 0.7574], ["Mg", 0.5042, 0.3791, 0.67], ["Al", 0.0628, 0.8358, 0.8409], ["Mg", 0.9611, 0.8923, 0.7287], ["O", 0.6751, 0.8125, 0.6483], ["O", 0.8645, 0.6837, 0.6512], ["Al", 0.1472, 0.3212, 0.8794], ["O", 0.5009, 0.0027, 0.9617], ["O", 0.2309, 0.6719, 0.8029], ["Al", 0.7723, 0.731, 0.8492], ["O", 0.3544, 0.4759, 0.7983], ["Mg", 0.8147, 0.9931, 0.944], ["Mg", 0.4995, 0.9493, 0.7746], ["Mg", 0.7805, 0.5494, 0.7493], ["O", 0.3183, 0.6506, 0.6493], ["O", 0.2798, 0.0854, 0.7509], ["Mg", 0.5018, 0.6579, 0.6684], ["Mg", 0.4771, 0.2435, 0.7718], ["Al", 0.636, 0.8586, 0.8863], ["O", 0.1457, 0.3043, 0.9596], ["Mg", 0.8784, 0.0682, 0.7787], ["O", 0.73, 0.2557, 0.6899], ["O", 0.5054, 0.5317, 0.9588], ["O", 0.0747, 0.8814, 0.8034], ["Al", 0.2139, 0.7963, 0.8878], ["Al", 0.8953, 0.8169, 0.7889], ["Mg", 0.9931, 0.2889, 0.8211], ["Al", 0.8935, 0.5867, 0.8822], ["O", 0.6667, 0.3134, 0.9619], ["O", 0.9767, 0.4514, 0.809], ["Al", 0.3198, 0.6576, 0.731], ["O", 0.8058, 0.1356, 0.8123], ["O", 0.8239, 0.1155, 0.6467], ["Mg", 0.3226, 0.7865, 0.6778], ["Al", 0.6515, 0.1556, 0.9491], ["O", 0.198, 0.6559, 0.9163], ["Al", 0.8095, 0.4208, 0.6721], ["O", 0.0815, 0.2453, 0.7884], ["O", 0.465, 0.4943, 0.6462], ["O", 0.9906, 0.0005, 0.962], ["O", 0.7191, 0.9964, 0.6922], ["O", 0.4771, 0.1811, 0.8717], ["Mg", 0.2772, 0.9231, 0.7311], ["Al", 0.6022, 0.3997, 0.8735], ["Mg", 0.4679, 0.1901, 0.8295], ["O", 0.8326, 0.5466, 0.701], ["Mg", 0.2684, 0.0914, 0.8828], ["O", 0.7717, 0.3994, 0.865], ["Mg", 0.8352, 0.2998, 0.8935], ["O", 0.8913, 0.4891, 0.914], ["O", 0.1943, 0.5166, 0.759], ["Al", 0.2249, 0.3771, 0.7705], ["O", 0.6601, 0.1562, 0.9115], ["O", 0.4983, 0.4043, 0.844], ["O", 0.5847, 0.4474, 0.7614], ["O", 0.1508, 0.3206, 0.6512], ["O", 0.5317, 0.0437, 0.6489], ["O", 0.7952, 0.8871, 0.8015], ["Mg", 0.1841, 0.487, 0.9418], ["Al", 0.5171, 0.0604, 0.8883], ["Mg", 0.6804, 0.9368, 0.8264], ["O", 0.5688, 0.958, 0.8673], ["O", 0.4372, 0.2422, 0.7025], ["O", 0.7983, 0.1445, 0.9615], ["O", 0.3011, 0.3478, 0.7396], ["O", 0.0405, 0.5113, 0.9617], ["O", 0.9999, 0.0095, 0.6495], ["O", 0.7456, 0.6051, 0.8758], ["Al", 0.0344, 0.6302, 0.9362], ["O", 0.3143, 0.1861, 0.8035], ["Al", 0.1527, 0.1696, 0.6625], ["O", 0.595, 0.5655, 0.6956], ["Mg", 0.5847, 0.4846, 0.8051], ["Mg", 0.0376, 0.8563, 0.6709], ["Al", 0.282, 0.1979, 0.7222], ["Mg", 0.8254, 0.481, 0.8247], ["Mg", 0.3967, 0.8593, 0.8332], ["O", 0.1788, 0.6077, 0.7034], ["Mg", 0.5681, 0.1805, 0.7167], ["O", 0.506, 0.8002, 0.8037], ["Al", 0.8149, 0.951, 0.6678], ["O", 0.5083, 0.732, 0.9103], ["O", 0.7858, 0.6505, 0.8148], ["O", 0.5744, 0.1505, 0.7572], ["O", 0.6516, 0.784, 0.8543], ["Al", 0.519, 0.6915, 0.9468], ["O", 0.2832, 0.7193, 0.863], ["O", 0.0925, 0.8335, 0.7121], ["O", 0.9671, 0.4674, 0.6524], ["O", 0.4607, 0.6504, 0.7544], ["Al", 0.3695, 0.643, 0.7892], ["O", 0.1853, 0.1974, 0.8639]]}, "definitions": "The barrier for holes is the channel's valence edge less the insulator's, and that for electrons is the insulator's conduction edge less the channel's. By our own rule, the glass's valence edge passes over one filled level for every 20 anions, which in oxides usually puts it 0.2 to 0.7 eV under the highest, and with nitrogen can put it further. Its conduction edge passes over up to as many empty levels that are spread over fewer than ten atoms.", "run_times": ["r²SCAN and HSE06 on the channel's crystal (4 atoms): 11 s on 16 vCPUs (Intel Xeon).", "melt, quench and vibrations of the glass with PET-MAD, 6 runs (132 atoms): 1,480 to 3,333 s each on 4 vCPUs (AMD EPYC, Intel Xeon).", "r²SCAN relaxation of the glass in the DFT code, 6 runs (132 atoms): 103 to 296 s each on 16 vCPUs (AMD EPYC).", "levels of the glass in the DFT code, once with HSE06 and twice with dielectric-dependent PBE0, 6 runs (132 atoms): 271 to 443 s each on 16 vCPUs (AMD EPYC).", "melt and quench of the insulator on the channel with PET-MAD, 10 runs (309 atoms): 927 to 2,450 s each on 16 vCPUs (AMD EPYC, Intel Xeon).", "r²SCAN relaxation of the stack in the DFT code, 10 runs (399 atoms): 358 to 1,023 s each on 16 vCPUs (AMD EPYC, Intel Xeon)."]}